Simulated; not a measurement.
{"defect": "a vacancy of O", "place": "3.8 Å into the amorphous Al₂O₃ from interface 2, monolayer MoS₂ over amorphous Al₂O₃", "stack": "amorphous Al₂O₃ on monolayer MoS₂", "series": ["the O vacancy in a stack of amorphous Al₂O₃ on monolayer MoS₂, by its depth at interface 2, monolayer MoS₂ over amorphous Al₂O₃"], "model": "The clean cell has 210 atoms and is 12.7 × 11.0 Å in the plane. It repeats 6 Å of monolayer MoS₂ and 13 Å of amorphous Al₂O₃, with no vacuum. The periodic stack alternates unstrained monolayer MoS₂ with amorphous Al₂O₃, whose outermost O atoms are 11 Å apart, across van der Waals gaps. The oxide's faces have 2.9 hydroxyl groups per nm². The oxide was melted and quenched alone, between flat walls, on the learned potential NEP89, and then annealed on the learned potential PET-MAD, while a restraint kept the film from polarising along the normal. This one was chosen from 8 that r²SCAN+rVV10 relaxed, by their energies, gaps, built-in fields and odd coordinations. r²SCAN+rVV10 aged it by keeping whichever of 168 local disturbances lowered it, and relaxed its atoms and its period. It is one model of many possible local structures. The disorder of so small a cell leaves a built-in field of about 0.4 V/nm in the film, in HSE06, which shifts its levels with depth.", "method": "Plane-wave PAW DFT in our DFT code, with waves that fade out about a cutoff of 510 eV and end at 561, the one k-point (¼, ¼, ¼) and 0.01 eV of Gaussian smearing. The meta-GGA r²SCAN and the screened hybrid HSE06 each relaxed all the atoms, at a fixed lattice. In this stack r²SCAN has rVV10 and HSE06 has D3(BJ), and the others have no dispersion. In the model that corrects for periodic images, the sheet has its bulk crystal's permittivities over one layer's spacing, and a further 0.6 Å of vacuum, with smoothed edges, parts it from the insulator on each side. That width was fitted to the far atoms' potentials in 58 charged states of such stacks with glasses, and in five with h-BN. The learned potential PET-MAD, which knows no charge, relaxed 50 starts near this site and proposed 22 forms. Rough neutral single points, and then the relaxed states' orbitals, suggested which charges could be stable with the Fermi level between about -1.0 and 3.7 eV on HSE06's scale below. No charge past ±4 was tried, nor past ±2 in a cell that differs from the clean one only by an O atom or an added H. r²SCAN relaxed the likeliest forms, and some that were built by rule, with the charge +2, +1 or 0. In each charge that it held, it also relaxed any new form among the lowest two that another learned potential found from those forms and 32 or more distortions. That search had two rounds, whose starts and forms are counted together, repeats included. The second had more and other distortions, and handed up to twice as many forms to r²SCAN. HSE06 relaxed the lowest of them and further starts, with the charge +2, +1 or 0. Each charge's lowest state was then solved again, in every functional, with a free spin and a search for lower electronic states. A charge counts only if it stays at the defect. Its periodic images are removed by this study's own solution of Komsa and Pasquarello's model, with a Gaussian charge and a fitted dipole between layers of calculated permittivity, lined up at the far atoms. As a check, HSE06 relaxed each state again in a cell of twice the area, without that search. A layer's band edges are calculated apart, in the same functional on a k-mesh, and lined up by the potential at its inner atoms. They are the bulk material's, and lack a thin layer's confinement, though a monolayer's are those of the lone sheet. A crystal's have r²SCAN's shift from spin–orbit coupling, which nothing else has, and a glass's lie in the tails of its bands. No energy has vibrations or temperature.", "known_errors": "Against 10 measured levels of dangling bonds at Si and SiC under SiO₂, HSE06 was 0.58 eV off on average (28% of the gap). That failed our check, as it did no better between like cases than predicting no change. On Si its +1/0 levels were on average 0.31 eV too low (28%), and its 0/−1 levels 0.13 eV too high (12%). On SiC those of a C adatom over a second-layer C, which may not be the measured centre, were 2.01 eV too high (62%). Against 46 measured levels of main-group defects in bulk crystals, placed in the middle of such stacks' channels, HSE06 gave a value for 43, and was 0.13 eV off on average (7% of the gap). That missed our marks, but beat predicting no change between like cases. Against 24 measured levels of transition metals placed likewise, HSE06 was 0.18 eV off on average (13% of the gap). That passed our check. Against 9 measured levels in insulators, which are less surely assigned, HSE06 gave a value for 7, and was 0.54 eV off on average (8% of the insulator's calculated gap), mostly too low. That missed our marks, but beat predicting no change between like cases. Against 36 measured valence offsets at insulators, HSE06 was 0.73 eV off on average (36% of their size), mostly too low. That missed our marks, but beat predicting no change between like cases. HSE06's isotropic hyperfine couplings were a median of 22% from 9 measured ones. That missed our marks, but beat predicting no change between like cases. This stack's HSE06 barrier for holes from MoS₂ into amorphous Al₂O₃, as a mean over its interfaces, is 2.48 eV (75%) under one laboratory's measurement, which was probably on sapphire. A 4×4 k-mesh moved r²SCAN's formation energies of seven defects by up to 0.03 eV (about 1%) in a stack on Si that is 12 Å wide, and a Si vacancy's by 0.18 eV (about 5%) in one of 11 Å. The search for forms had one round unless the method says two, and it can miss a lower one, above all in a glass. After one round, a harder search put some charge over 0.1 eV lower in r²SCAN in 18 of 70 random defects, by 0.55 eV on average (19% of those formation energies) and up to 1.3. After two, a third round did so in 8 of 50 others, by 0.47 eV on average (23% of those formation energies) and up to 1.0. A state with fewer than two unpaired electrons had our DFT code's light search for lower electronic states, and its standard one lowered none of 180 such states. In 139 defects, VASP's r²SCAN levels on the same structures differed by 0.02 eV on average (0.8% of the first layer's HSE06 gap).", "notes": ["In r²SCAN charge +2 lies 1.02 eV lower, by its relaxation alone, once the defect has moved to a site nearby, which isn't counted here.", "A cell of twice the area moves HSE06's energy of charge +2 by +0.48 eV and +1 by +0.33 eV, so the values aren't converged to better than that.", "No vacancy was annealed. An ionic glass can close up around an ionised one, so charge +2 may reach lower forms, which would raise its levels. In two bulk cells of amorphous IGZO, anneals gained 0.5 to 0.9 eV, though much of that may have been the glass's own ageing.", "The defect may have further levels in its own layer's wider gap, since a charge whose orbital lies in the bands of monolayer MoS₂ can't be kept on it here.", "At a level outside the gap of monolayer MoS₂, one of the two charges would in time give its carrier to those bands. It stays at the defect here, since this thin cell's gap is wider or its own atoms hold it."], "conventions": "Edges, levels and orbitals count from each functional's own valence edge of monolayer MoS₂, where that layer comes nearest to the defect. A formation energy has the Fermi level there, and exchanges atoms with O₂ molecules. Atoms keep their numbers in the clean stack. The near atoms' places count from the defect's centre, with z across the layers. Each is at its periodic image nearest that, so a bond may cross the cell's edge. An IAO charge is an atom's charge in our DFT code's intrinsic atomic orbitals. A distortion leaves out any shift of the whole sheet against the film.", "the_site_in_the_clean_stack_in_HSE06": {"atoms": [{"atom": "O171", "bonds_angstrom": ["Al 1.773", "Al 1.802", "Al 1.832"], "bond_angles_degrees": [100.2, 116.1, 133.2], "iao_charge": -0.9}], "distances_between_its_neighbours_angstrom": [2.77, 3.03, 3.33]}, "band_edges_eV": {"HSE06": {"monolayer MoS₂": {"valence": 0.0, "conduction": 2.12}, "amorphous Al₂O₃": {"valence": -0.96, "conduction": 4.48}}, "HISS": {"monolayer MoS₂": {"valence": 0.0, "conduction": 2.14}, "amorphous Al₂O₃": {"valence": -1.48, "conduction": 5.02}}, "TASK": {"monolayer MoS₂": {"valence": 0.0, "conduction": 1.76}, "amorphous Al₂O₃": {"valence": -0.42, "conduction": 5.69}}, "r²SCAN": {"monolayer MoS₂": {"valence": 0.0, "conduction": 1.73}, "amorphous Al₂O₃": {"valence": -0.47, "conduction": 3.83}}}, "lowest held charges as the Fermi level rises through the gap of monolayer MoS₂": {"HSE06": ["+2", "+1"], "HISS": ["+2"], "TASK": ["+2"], "r²SCAN": ["+2", "+1"]}, "charge_transition_levels": [{"charges": "+2/+1", "eV": {"HSE06": 2.08, "HISS": 2.3, "TASK": 1.93, "r²SCAN": 1.65}, "against monolayer MoS₂": {"in the gap": ["HSE06", "r²SCAN"], "over the conduction edge": ["HISS", "TASK"]}, "in_HSE06": {"both_charges_can_be_the_lowest": true, "note": "The two charges differ in their bonds, so the distortion and any relaxation energy include that rebonding, which may have a barrier.", "from the edges of monolayer MoS₂, eV": {"over_valence": 2.08, "under_conduction": 0.04}, "from the edges of amorphous Al₂O₃, eV": {"over_valence": 3.03, "under_conduction": 2.4}, "eV in a cell of twice the area": 1.92}}, {"charges": "+1/0", "eV": {"HSE06": 2.45, "HISS": 2.83, "TASK": 2.4, "r²SCAN": 2.19}, "against monolayer MoS₂": {"over the conduction edge": ["HSE06", "HISS", "TASK", "r²SCAN"]}, "in_HSE06": {"both_charges_can_be_the_lowest": true, "mass_weighted_distortion_angstrom_root_u": 14.4, "note": "The two charges differ in their bonds, so the distortion and any relaxation energy include that rebonding, which may have a barrier.", "from the edges of monolayer MoS₂, eV": {"over_valence": 2.45, "under_conduction": -0.33}, "from the edges of amorphous Al₂O₃, eV": {"over_valence": 3.41, "under_conduction": 2.03}, "at the fixed atoms of charge 0": {"vertical_level_eV": 0.24, "relaxation_energy_eV": 2.21}, "eV in a cell of twice the area": 2.13}}], "U = E(q+1) + E(q−1) − 2E(q), in eV, by q": {"+1": {"HSE06": 0.38, "HISS": 0.52, "TASK": 0.47, "r²SCAN": 0.54}}, "charge_states": [{"charge": "+2", "formation_energy_eV": {"HSE06": 2.11, "HISS": 1.81, "r²SCAN": 2.97}, "in_HSE06": {"net_spin_moment_mu_B": 0, "atoms": [{"atom": "Al58", "bonds_angstrom": {"O110": 1.722, "O113": 1.81, "O141": 1.872, "O197": 1.93, "O187": 1.967}, "iao_charge": 1.35, "iao_charge_in_the_clean_stack": 1.37}, {"atom": "Al106", "bonds_angstrom": {"O138": 1.683, "O141": 1.717, "O188": 1.74}, "bond_angles_degrees": [117.1, 118.0, 122.6], "iao_charge": 1.46, "iao_charge_in_the_clean_stack": 1.35}, {"atom": "Al67", "bonds_angstrom": {"O175": 1.761, "O113": 1.793, "O128": 1.856, "O198": 1.871, "O173": 2.11}, "iao_charge": 1.34, "iao_charge_in_the_clean_stack": 1.35}, {"atom": "Al72", "bonds_angstrom": {"O174": 1.748, "O160": 1.759, "O113": 1.825, "O198": 1.836}, "bond_angles_degrees": [86.4, 90.9, 104.3, 119.7, 124.1, 129.9], "iao_charge": 1.35, "iao_charge_in_the_clean_stack": 1.32}, {"atom": "O116", "bonds_angstrom": {"Al103": 1.898, "Al108": 1.908, "Al61": 1.974, "Al66": 1.977}, "bond_angles_degrees": [82.6, 91.0, 91.2, 92.6, 131.9, 175.0], "iao_charge": -0.88, "iao_charge_in_the_clean_stack": -0.85}, {"atom": "Al100", "bonds_angstrom": {"O157": 1.738, "O170": 1.739, "O166": 1.826, "O145": 1.977}, "bond_angles_degrees": [92.3, 92.4, 95.6, 100.9, 143.7, 144.9], "iao_charge": 1.38, "iao_charge_in_the_clean_stack": 1.35}, {"atom": "O112", "bonds_angstrom": {"Al89": 1.793, "Al79": 1.822, "Al107": 1.845}, "bond_angles_degrees": [97.8, 118.9, 125.9], "iao_charge": -0.9, "iao_charge_in_the_clean_stack": -0.87}, {"atom": "Al104", "bonds_angstrom": {"O186": 1.788, "O165": 1.793, "O155": 1.8, "O153": 1.851, "O173": 1.995}, "iao_charge": 1.3, "iao_charge_in_the_clean_stack": 1.26}], "distances_across_the_defect_angstrom": {"Al58–Al106": 3.12, "Al58–Al67": 3.42, "Al106–Al67": 4.17}, "new_bonds_angstrom": {"Al58–O141": 1.87, "Al58–O197": 1.93, "Al66–O116": 1.98, "Al67–O173": 2.11, "Al94–O111": 2.13, "Al99–O135": 2.06}, "broken_bonds_angstrom": {"Al72–O116": 2.97, "Al100–O112": 2.8, "Al104–O113": 2.94, "Al107–O128": 2.81}, "largest_move_of_a_host_atom_angstrom": {"within 5 Å": 1.06, "beyond": 0.44}, "included_correction_for_periodic_images_eV": 0.51, "near_atoms_angstrom": {"O113": [0.36, -1.24, -0.77], "Al58": [0.81, -1.21, 0.98], "O141": [-0.7, -0.57, 1.88], "Al67": [0.04, -0.21, -2.2], "Al106": [-1.32, 0.99, 1.55], "O197": [1.88, 0.37, 1.24], "O128": [-1.77, 0.04, -1.89], "O188": [-0.18, 2.28, 1.25], "Al53": [1.7, 2.1, 1.04], "O175": [0.46, 1.45, -2.59], "O187": [-0.24, -2.87, 1.03], "Al72": [-0.46, -2.71, -1.47], "Al57": [-1.66, -2.1, 1.7], "O165": [3.0, -0.82, -1.1], "O110": [2.3, -2.01, 1.32], "O138": [-2.94, 1.1, 1.11], "O194": [2.26, 2.43, -0.54], "O198": [-0.53, -1.78, -3.05], "Al94": [1.19, 2.94, -1.92], "Al107": [-3.81, -0.21, 0.02], "O173": [1.68, -0.9, -3.34], "O174": [-2.2, -2.95, -1.51], "Al104": [2.72, -2.19, -2.22], "Al79": [-3.05, 1.26, -2.67], "O112": [-3.96, 1.25, -1.09], "O160": [0.18, -4.32, -1.14], "Al89": [-3.89, 2.52, 0.17], "O170": [4.6, 0.64, 0.01], "O186": [3.22, -3.38, -0.99], "O155": [2.4, -3.64, -3.24], "O153": [4.14, -1.58, -3.25], "O166": [-5.52, -0.14, 0.61], "Al66": [-0.49, 5.32, -2.15], "Al61": [-2.89, -4.31, -2.89], "O116": [-1.11, -4.59, -3.68], "O157": [-5.51, 2.48, 0.96], "Al100": [6.2, 1.32, 0.11], "Al108": [-1.86, -3.57, -5.11], "O145": [5.84, 2.59, -1.37], "Al103": [-0.45, 5.11, -4.9]}}, "change of HSE06's formation energy in a cell of twice the area, eV": 0.48, "higher_forms_without_the_electronic_search": {"HSE06": [{"eV_higher": 0.19, "net_spin_moment_mu_B": 0, "new_bonds_angstrom": {"Al49–O129": 2.09, "Al58–O141": 1.83, "Al67–O173": 1.98, "Al99–O135": 2.09, "Al106–O156": 1.88}, "broken_bonds_angstrom": {"Al62–O156": 3.3, "Al100–O112": 2.66, "Al107–O128": 2.82, "Al108–O135": 2.5}}], "r²SCAN": [{"eV_higher": 0.19, "net_spin_moment_mu_B": 0, "new_bonds_angstrom": {"Al49–O129": 2.1, "Al58–O141": 1.82, "Al67–O173": 1.98, "Al99–O135": 2.11, "Al106–O156": 1.89}, "broken_bonds_angstrom": {"Al62–O156": 3.29, "Al100–O112": 2.64, "Al107–O128": 2.8, "Al108–O135": 2.51}}, {"eV_higher": 0.26, "net_spin_moment_mu_B": 0, "new_bonds_angstrom": {"Al49–O129": 2.11, "Al58–O141": 1.84, "Al67–O173": 1.99, "Al99–O135": 2.1}, "broken_bonds_angstrom": {"Al100–O112": 2.72, "Al107–O128": 2.69}}]}}, {"charge": "+1", "formation_energy_eV": {"HSE06": 4.19, "HISS": 4.11, "r²SCAN": 4.62}, "in_HSE06": {"net_spin_moment_mu_B": 1, "atoms": [{"atom": "Al58", "bonds_angstrom": {"O110": 1.729, "O113": 1.789, "O141": 1.823, "O197": 1.866, "O187": 2.234}, "iao_charge": 1.35, "iao_charge_in_the_clean_stack": 1.37}, {"atom": "Al106", "bonds_angstrom": {"O138": 1.755, "O141": 1.813, "O188": 1.846}, "bond_angles_degrees": [107.5, 108.1, 110.9], "iao_charge": 1.03, "iao_charge_in_the_clean_stack": 1.35}, {"atom": "Al67", "bonds_angstrom": {"O175": 1.758, "O113": 1.762, "O128": 1.834, "O198": 1.856, "O173": 2.196}, "iao_charge": 1.34, "iao_charge_in_the_clean_stack": 1.35}, {"atom": "Al72", "bonds_angstrom": {"O174": 1.763, "O160": 1.784, "O113": 1.842, "O198": 1.952, "O187": 2.045}, "iao_charge": 1.33, "iao_charge_in_the_clean_stack": 1.32}, {"atom": "O116", "bonds_angstrom": {"Al103": 1.882, "Al108": 1.886, "Al66": 1.966, "Al61": 1.977}, "bond_angles_degrees": [82.9, 91.5, 91.9, 92.2, 134.1, 175.1], "iao_charge": -0.88, "iao_charge_in_the_clean_stack": -0.85}, {"atom": "Al100", "bonds_angstrom": {"O157": 1.74, "O170": 1.742, "O166": 1.819, "O145": 1.979}, "bond_angles_degrees": [91.1, 92.3, 96.3, 100.9, 141.6, 147.9], "iao_charge": 1.37, "iao_charge_in_the_clean_stack": 1.35}, {"atom": "O112", "bonds_angstrom": {"Al89": 1.799, "Al79": 1.827, "Al107": 1.859}, "bond_angles_degrees": [95.1, 117.1, 124.8], "iao_charge": -0.9, "iao_charge_in_the_clean_stack": -0.87}, {"atom": "Al104", "bonds_angstrom": {"O186": 1.789, "O165": 1.799, "O155": 1.804, "O153": 1.86, "O173": 1.97}, "iao_charge": 1.31, "iao_charge_in_the_clean_stack": 1.26}], "distances_across_the_defect_angstrom": {"Al58–Al106": 3.23, "Al58–Al67": 3.38, "Al106–Al67": 4.57}, "new_bonds_angstrom": {"Al58–O141": 1.82, "Al58–O197": 1.87, "Al66–O116": 1.97, "Al67–O173": 2.2, "Al72–O187": 2.05, "Al94–O111": 2.14, "Al99–O135": 2.05}, "broken_bonds_angstrom": {"Al72–O116": 3.19, "Al100–O112": 2.71, "Al104–O113": 2.96, "Al107–O128": 2.75}, "largest_move_of_a_host_atom_angstrom": {"within 5 Å": 1.14, "beyond": 0.44}, "hirshfeld_spins": {"Al106": 0.44}, "hyperfine_couplings_MHz": [{"atom": "Al106", "isotope": "Al-27", "isotropic": 842.9, "principal_values": [813.5, 813.8, 901.3]}, {"atom": "O188", "isotope": "O-17", "isotropic": -68.4, "principal_values": [-77.7, -64.0, -63.6]}, {"atom": "S25", "isotope": "S-33", "isotropic": 65.1, "principal_values": [59.7, 66.5, 69.2]}, {"atom": "S14", "isotope": "S-33", "isotropic": 47.4, "principal_values": [43.6, 48.3, 50.4]}], "localised_orbitals": [{"eV": 1.5, "spin": "up", "filling": 1.0, "share_on_the_near_atoms": 0.56, "largest_shares": {"Al106": 0.41}}], "included_correction_for_periodic_images_eV": 0.17, "near_atoms_angstrom": {"O113": [0.34, -1.12, -0.73], "Al58": [0.8, -1.02, 0.99], "O141": [-0.71, -0.57, 1.9], "Al67": [-0.04, -0.18, -2.17], "O197": [1.93, 0.44, 1.29], "O188": [-0.21, 2.27, 1.28], "O128": [-1.84, 0.07, -1.89], "Al106": [-1.43, 1.09, 2.0], "Al53": [1.63, 2.15, 1.07], "Al72": [-0.51, -2.67, -1.25], "O175": [0.42, 1.47, -2.59], "O187": [-0.38, -2.9, 0.78], "Al57": [-1.67, -2.06, 1.66], "O110": [2.22, -1.96, 1.3], "O165": [2.98, -0.79, -1.09], "O138": [-2.92, 1.1, 1.08], "O194": [2.22, 2.46, -0.52], "O198": [-0.56, -1.76, -2.98], "Al94": [1.15, 2.94, -1.91], "Al107": [-3.8, -0.19, 0.04], "O173": [1.67, -0.9, -3.34], "O174": [-2.23, -2.95, -1.49], "Al104": [2.68, -2.16, -2.22], "Al79": [-3.1, 1.26, -2.66], "O112": [-4.04, 1.26, -1.1], "O160": [0.18, -4.32, -1.19], "Al89": [-3.89, 2.5, 0.19], "O170": [4.61, 0.65, 0.0], "O186": [3.18, -3.36, -0.99], "O155": [2.38, -3.62, -3.24], "O153": [4.12, -1.57, -3.24], "O166": [-5.53, -0.14, 0.63], "Al66": [-0.53, 5.33, -2.16], "Al61": [-2.92, -4.3, -2.87], "O116": [-1.15, -4.61, -3.7], "O157": [-5.53, 2.49, 0.96], "Al100": [6.22, 1.32, 0.09], "O145": [5.8, 2.61, -1.35], "Al108": [-1.89, -3.59, -5.1], "Al103": [-0.48, 5.1, -4.9]}}, "change of HSE06's formation energy in a cell of twice the area, eV": 0.33, "higher_forms_without_the_electronic_search": {"r²SCAN": [{"eV_higher": 0.27, "net_spin_moment_mu_B": 1, "new_bonds_angstrom": {"Al58–O141": 1.82, "Al67–O173": 2.01}, "broken_bonds_angstrom": {"Al100–O112": 2.69, "Al107–O128": 2.67}}, {"eV_higher": 0.49, "net_spin_moment_mu_B": 1, "new_bonds_angstrom": {"Al58–O141": 1.87, "Al67–O173": 2.14}, "broken_bonds_angstrom": {"Al107–O128": 2.49}}]}}, {"charge": "0", "formation_energy_eV": {"HSE06": 6.64, "HISS": 6.94, "r²SCAN": 6.81}, "in_HSE06": {"net_spin_moment_mu_B": 0, "atoms": [{"atom": "Al58", "bonds_angstrom": {"O110": 1.726, "O187": 1.825, "O113": 1.904, "O141": 1.986}, "bond_angles_degrees": [81.3, 89.7, 104.8, 106.8, 115.7, 137.5], "iao_charge": 1.16, "iao_charge_in_the_clean_stack": 1.37}, {"atom": "Al106", "bonds_angstrom": {"O141": 1.771, "O138": 1.803, "O188": 1.84}, "bond_angles_degrees": [109.3, 110.1, 116.7], "iao_charge": 1.03, "iao_charge_in_the_clean_stack": 1.35}, {"atom": "Al67", "bonds_angstrom": {"O175": 1.811, "O128": 1.875, "O113": 1.946, "O198": 1.952}, "bond_angles_degrees": [76.3, 81.2, 102.8, 108.6, 124.5, 132.3], "iao_charge": 1.04, "iao_charge_in_the_clean_stack": 1.35}], "distances_across_the_defect_angstrom": {"Al58–Al106": 2.67, "Al58–Al67": 2.77, "Al106–Al67": 2.87}, "new_bonds_angstrom": {"Al58–O141": 1.99}, "largest_move_of_a_host_atom_angstrom": {"within 5 Å": 0.61, "beyond": 0.13}, "localised_orbitals": [{"eV": 0.87, "spin": "both", "filling": 1.0, "share_on_the_near_atoms": 0.93, "largest_shares": {"Al106": 0.24, "Al67": 0.19, "Al58": 0.13, "O141": 0.1}}], "included_correction_for_periodic_images_eV": 0.0, "near_atoms_angstrom": {"Al106": [-0.88, 0.68, 0.89], "Al58": [0.64, -1.5, 0.6], "Al67": [-0.23, -0.29, -1.74], "O141": [-0.64, -0.75, 1.91], "O113": [0.65, -1.95, -1.25], "O188": [0.04, 2.2, 1.37], "O128": [-2.09, -0.02, -1.68], "O175": [0.37, 1.24, -2.5], "O138": [-2.64, 1.07, 0.76], "O110": [2.23, -1.82, 1.2], "O187": [-0.31, -3.01, 0.96], "O165": [2.94, -0.64, -1.04], "Al53": [1.96, 2.17, 1.31], "Al57": [-1.65, -2.16, 1.7], "Al94": [1.29, 2.52, -1.68], "O197": [2.68, 0.74, 1.81], "O194": [2.42, 2.35, -0.37], "O198": [-0.76, -1.52, -3.15]}}, "change of HSE06's formation energy in a cell of twice the area, eV": 0.01}], "to_add_to_HSE06's_formation_energies_eV": {"with O from amorphous Al₂O₃ that is in equilibrium with the element Al": -5.04}, "agreement_of_the_functionals": {"formation_energies_of_one_sign": "3 of 3"}, "run_times": ["r²SCAN relaxation in our DFT code, 13 runs (209 to 210 atoms): 71 to 630 s each on 16 vCPUs (AMD EPYC, Intel Xeon, Intel Xeon 6975P-C).", "search of the defect's forms with the learned potential PET-MAD, 2 runs (209 atoms): 204 to 306 s each on 16 vCPUs (AMD EPYC).", "r²SCAN single point with a search for lower states in our DFT code (210 atoms): 210 s on 16 vCPUs (AMD EPYC).", "r²SCAN rough single points on the proposed forms in our DFT code, 6 runs (209 atoms): 42 to 115 s each on 16 vCPUs (AMD EPYC 9755).", "r²SCAN relaxation in our DFT code, 13 runs (209 to 210 atoms): 13 to 26 s each on one H100.", "relaxations with a learned potential, and not DFT, 6 runs (209 atoms): 10 to 29 s each on one shared H100.", "r²SCAN single point with a search for lower states in our DFT code, 3 runs (209 atoms): 16 to 18 s each on one H100.", "HSE06 relaxation in our DFT code (210 atoms): 489 s on 16 vCPUs (AMD EPYC).", "HSE06 single point with a search for lower states in our DFT code (210 atoms): 40 s on one H200.", "HSE06 relaxation in our DFT code, 7 runs (209 to 419 atoms): 18 to 78 s each on one H100.", "HSE06 single point with a search for lower states in our DFT code, 5 runs (209 atoms): 33 to 61 s each on one H100.", "HISS single point with a search for lower states in our DFT code, 3 runs (209 atoms): 57 to 88 s each on one H100.", "HISS single point with a search for lower states in our DFT code (210 atoms): 93 s on one H200.", "TASK single point with a search for lower states in our DFT code, 3 runs (209 atoms): 18 to 20 s each on one H100.", "TASK single point with a search for lower states in our DFT code (210 atoms): 315 s on 16 vCPUs (AMD EPYC).", "HSE06 relaxation in our DFT code (420 atoms): 94 s on one H200."]}